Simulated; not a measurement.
{"formula": "Sr2MgPt4Sb3", "space_group": "P-4m2", "property": "optical response and colour of a metal", "method": {"name": "r²SCAN", "program": "dft", "known_error": "In our tests on 21 metals, its reflectance near 633 nm missed the measured one by 4 percentage points in the median, but by 19 to 28 in copper, TiN and AuAl₂, and in an earlier test by 38 in VN."}, "notes": ["The spectrum is that of independent particles, without local fields or spin–orbit coupling. The free electrons' damping isn't calculated, but taken as 0.1 eV. The transitions between bands are smeared by 0.1 eV, and their lifetimes, which would smooth peaks and dips, are left out.", "A reflectance is a flat surface's at normal incidence, and the colour is that of its mirror reflection in daylight. They and ε are means over polarisations. The film is free-standing and has that mean ε, and the sunlight is AM1.5G. The sphere is far smaller than the wavelength, and a value for a range is a mean over photon energy. The dip is the lowest clear local minimum from 390 to 750 nm, and its place is only rough.", "The lowest plasmon is taken as the first energy at which ε₁ rises through zero with an ε₂ under 2, or under 5 if that zero is sharp. The strongest peak of energy loss can lie far higher. Over 8 eV ε₁ often grazes zero, so the plasmon can be many eV wide, and another zero could have counted. Its energy hasn't been tested against measurement."], "structure": {"cell": {"a": 4.599, "c": 10.737}, "sites": [["Sr", "2g", 0, 0.5, 0.2579], ["Mg", "1a", 0, 0, 0], ["Pt", "1c", 0.5, 0.5, 0.5], ["Pt", "1d", 0, 0, 0.5], ["Pt", "2g", 0, 0.5, 0.8728], ["Sb", "1b", 0.5, 0.5, 0], ["Sb", "2g", 0, 0.5, 0.6287]], "relaxed_in": "r²SCAN", "starting_structure": "a calculated one from the Alexandria database"}, "values": {"unscreened_plasma_energy_of_free_electrons_eV": 4.29, "least_unscreened_plasma_energy_over_polarisations_eV": 4.04, "polarisation_of_plasmon_and_onset": "none, as they are those of the mean ε", "lowest_plasmon_eV": 13.44, "interband_onset_eV": null, "reflectance_percent": {"450 nm": 42, "550 nm": 50, "633 nm": 48, "650 nm": 49}, "permittivity_at_633_nm": {"ε1": -2.0, "ε2": 10}, "dip_in_reflectance": {"wavelength_nm": 410, "reflectance_percent": 36}, "interband_ε2": {"0.5 eV": 46, "0.75 eV": 21, "1 eV": 16, "1.25 eV": 17, "1.5 eV": 17, "2 eV": 9.8, "3 eV": 8.4, "5 eV": 6.3}, "plasmonic_quality_−ε1/ε2_at_633_nm": 0.19, "colour_CIELAB": {"L*": 75, "a*": -4, "b*": 7, "C*": 8}, "sunlight_absorbed_by_an_opaque_piece_percent": 45, "daylight_through_a_10_nm_film_percent": 39, "width_of_hyperbolic_range_eV": 0.0, "absorption_of_a_small_sphere_in_water_um2_per_um3": {"400 to 700 nm": 23, "700 to 1350 nm": 8.5}, "mean_interband_ε2_from_800_to_2500_nm": 20}, "ground_state": {"method": "r²SCAN", "program": "dft", "energy_above_hull_meV_per_atom": 24, "magnetic_order": "none"}, "notes_on_the_results": {"notes": ["The free electrons' plasma energy is 4.29 eV (4.4 across c and 4.0 along c). The mean ε₁ first rises through zero at 2.08 eV, but with an ε₂ of 9.8 that is too damped to count as a plasmon. The lowest zero that is sharp, or has little loss, is the plasmon at 13.44 eV. By axis, the lowest plasmons are: none under 8 eV (a zero at 1.69 eV is too damped) across c and 2.80 eV along c.", "The mean ε₂ of the transitions between bands is already over 1 at 0.3 eV, the lowest energy that is looked at, so no onset is given. A clear window, in which it stays under 1 just above the plasmon, is looked for only where the plasmon lies under 5 eV.", "At 633 nm, by axis, ε is 3.1 + 9.5i across c and −12 + 12i along c. Depending on the polarisation, it reflects 37% across c and 70% along c, a contrast of 34 points by the unrounded values.", "Between 0.5 and 5 eV, a small sphere of it in water absorbs with its most prominent peak at 2.65 eV, where its cross-section for each volume is 34 μm² per μm³ and ε is −2.1 + 3.7i for the polarisation that absorbs most. By 5 eV that cross-section has risen further, to 52. The sphere's plasmon needs ε₁ near −3.5 and a small ε₂.", "From 1.69 eV to 2.67 eV, ε₁ is negative for one polarisation and positive for another, and that is the widest of several such stretches. But to count as hyperbolic it has to be larger in size than ε₂ in both, and no such range is 0.05 eV wide. Within that stretch it comes nearest at 2.12 eV, where ε is 5.5 + 11i across c and −9.3 + 8.3i along c."]}, "run_times": {"this_property": ["r²SCAN single point with independent-particle optics (10 atoms, 256 k-points, 128-point k-mesh for the optics, 170 bands, k·p interpolation between the k-points): 2.1 min on 4 vCPUs (AMD EPYC)."]}}